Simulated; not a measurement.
{"what": "The passage of one Re atom through monolayer 1H-WSe₂ with one W vacancy.", "series": ["Metals through monolayer 1H-WSe₂ with one W vacancy (the metal changes)", "Re through openings in monolayer 1H-WSe₂ (the opening changes)", "Re through sheets with one metal vacancy (the sheet changes)"], "method": "Plane-wave PAW DFT in our DFT code, with a smooth cutoff about 450 eV, Gaussian smearing of 0.01 eV, a dipole correction and a search for lower electronic states at each minimum and top. Structures, and every value that names no other method, are from r²SCAN+rVV10 on Γ alone, at its own lattice constant. The values of HSE06+rVV10, rev-vdW-DF2, RPBE are single points at those structures, and not their own minima or saddles. HSE06's rVV10 has our DFT code's own fitted damping. RPBE has no dispersion. Each value under energies includes the change that r²SCAN+rVV10 gave on a Γ-centred 3×3 k-mesh. The periodic cell is neutral, with one guest, and the sheet free-standing, with no substrate, metal film or field. Energies are static, with no zero-point or thermal terms, and with collinear spin and no spin–orbit coupling.", "search": "The learned potential PET-MAD-S 1.6 proposed the structures: it dropped the atom on up to ten spots of each face (or of one, where they're alike) and put it at 16 random places in the sheet, all within 2.5 Å of the defect's middle. The minima and tops given here were then relaxed in r²SCAN+rVV10, with every atom free and the cell fixed, the tops by a climbing elastic band. The atom was also dropped into the widest channel in r²SCAN+rVV10 itself. The path is the lowest over all those hops, which may be joined through copies by symmetry. Hops that looked far lower than the highest weren't climbed. No path was tried on which the atom stays behind in place of one of the sheet's, so a lower route may exist. The landings and the path were chosen on the coarser k-mesh. In choosing the deepest minimum, one more within 0.15 eV of the lowest was also compared on the finer one.", "lab_check": "The barriers are unchecked, as we found no measured one for a metal's passage through a known opening. Against related measurements, mostly on supported sheets or bulk crystals, r²SCAN+rVV10 missed two of our marks. Taking a top under the free atom's energy plus 0.3 eV as passable, it gave 4 of 5 reported outcomes (3 of them inferred with DFT's help), but not the only one that was blocked, Au at bilayer silica. For K on graphene it gave a binding 46% (0.46 eV) stronger, and a height just over 7% lower, than those on graphite, against marks of 25% and 7%. It met our marks on 6 bond lengths in graphene's holes (1.2% off on average; 4 are EXAFS fits of N-doped carbon powders) and on adatoms' sites and magnetism (5 of 6 right, but not Co's site).", "known_errors": "The search can miss a lower path or minimum. A second one, with other random starts and twice the effort, moved 5 of 58 random cases' barriers by over 0.1 eV: one down by 0.4 eV (53%), and four up by 8 to 14%. Another learned potential led DFT to a barrier over 0.1 eV lower in 2 of 27 (by 4 to 5%), and to such a deeper minimum in 1 of 28 (by 7% of its binding). Cells about twice as large moved 10 barriers by 0.05 eV on average (1.5% of their mean, but 45% of the smallest), and their binding energies by up to 7%, though the cases that depend most on the k-mesh weren't among them. In 4 cases VASP, on the same structures, differed by up to 0.02 eV in the barrier (at most 8%) and up to 0.13 eV in the binding energy (29% of that one).", "definitions": "A minimum counts if the guest has pulled none of the sheet's atoms from its place and lies within 3.3 Å of the defect's axis, or else only where no other was found. A landing is the lowest such one that an atom dropped from that side relaxed into, which can lie within the sheet, or at which the proposed paths stopped at over 2.2 Å from the middle on that side, if the way from there has the same top. A barrier is the path's top over that landing, so it leaves out the energy to get away again afterwards. The binding energy is the free atom's and the empty sheet's, less that of the deepest minimum that counts, which needn't lie on the path. A height is over the sheet's middle plane, as that lies about the atom. The solid metal is hcp Re.", "empty_sheet": {"cell": "W26Se54", "unstrained_lattice_constant_A": 3.299, "faces_are_alike": false, "widest_straight_channel_radius_to_the_nuclei_A": 1.87, "cell_moment_muB": {"r²SCAN+rVV10": 0.0, "HSE06+rVV10": 0.0, "rev-vdW-DF2": 0.0, "RPBE": 0.0}, "highest_filled_and_lowest_empty_level_from_the_upper_vacuum_eV": {"r²SCAN+rVV10": [-5.15, -4.73], "HSE06+rVV10": [-5.41, -4.64]}, "about": "This is the lowest form that was found from starts near the plain cut. One whose atoms have hopped to other sites could be lower.", "largest_move_as_the_opening_relaxed_A": 0.28}, "free_atom_moment_muB": {"r²SCAN+rVV10": 5.0, "HSE06+rVV10": 5.0, "rev-vdW-DF2": 5.0, "RPBE": 5.0}, "outcome": "From above the atom relaxes as far as it does from below, so no barrier was found on the way in. What holds it back is the depth of its minimum.", "energies": {"barrier_from_above_eV": {"r²SCAN+rVV10": 0.0}, "barrier_from_below_eV": {"r²SCAN+rVV10": 0.0}, "binding_energy_eV": {"r²SCAN+rVV10": 11.95, "HSE06+rVV10": 12.36, "rev-vdW-DF2": 11.75, "RPBE": 10.62}, "deepest_minimum_over_the_solid_metal_eV": {"r²SCAN+rVV10": -3.99}}, "agreement": {"binding_energy": "The 4 functionals span 1.74 eV (15% of r²SCAN+rVV10's value), and agree on the sign."}, "landing_from_above": {"height_A": 0.0, "nearest_neighbours_A": {"Se": [2.48, 2.48, 2.53, 2.53, 2.53, 2.53], "W": [3.17, 3.18, 3.29, 3.29]}, "guest_hirshfeld_moment_muB": 0.43, "guest_bader_charge_e": 0.71, "largest_move_of_a_sheet_atom_A": 0.35, "cell_moment_muB": {"r²SCAN+rVV10": 1.0, "HSE06+rVV10": 1.0, "rev-vdW-DF2": 1.0, "RPBE": 1.0}, "highest_filled_and_lowest_empty_level_from_the_upper_vacuum_eV": {"r²SCAN+rVV10": [-4.22, -3.75], "HSE06+rVV10": [-4.52, -3.6]}}, "landing_from_below": {"height_A": 0.0, "nearest_neighbours_A": {"Se": [2.48, 2.48, 2.53, 2.53, 2.53, 2.53], "W": [3.17, 3.17, 3.29, 3.29]}, "guest_hirshfeld_moment_muB": 0.43, "guest_bader_charge_e": 0.71, "largest_move_of_a_sheet_atom_A": 0.35, "cell_moment_muB": {"r²SCAN+rVV10": 1.0, "HSE06+rVV10": 1.0, "rev-vdW-DF2": 1.0, "RPBE": 1.0}, "highest_filled_and_lowest_empty_level_from_the_upper_vacuum_eV": {"r²SCAN+rVV10": [-4.22, -3.75], "HSE06+rVV10": [-4.52, -3.6]}}, "structures": {"about": "Cartesian positions in Å, from r²SCAN+rVV10, of the guest and of 24 of the sheet's atoms about its way.", "cell": [[14.846, 8.572, 0.0], [-14.846, 8.572, 0.0], [0.0, 0.0, 17.0]], "empty": ["W 3.34 -0.06 0.00", "Se 4.99 -0.98 1.66", "Se 5.00 -0.96 -1.69", "Se -3.28 1.87 1.69", "Se -3.23 1.89 -1.60", "Se 1.62 -0.92 1.52", "Se 1.77 -1.02 -1.77", "W -1.61 2.90 0.11", "Se 0.00 2.09 1.87", "Se 0.00 1.78 -1.42", "W 1.61 2.90 0.11", "Se 3.28 1.87 1.69", "Se 3.23 1.90 -1.60", "Se 1.64 4.77 -1.61", "W -1.73 -2.85 -0.11", "Se 0.00 -3.72 1.54", "Se 0.00 -3.79 -1.74", "W 1.73 -2.85 -0.12", "Se 3.31 -3.81 1.62", "Se 3.37 -3.86 -1.72", "Se -3.31 -3.81 1.62", "W -3.34 -0.06 0.00", "Se -1.63 -0.92 1.52", "Se -1.76 -1.02 -1.76"], "landing_from_above": ["Re 0.13 -0.08 0.00", "W 3.31 -0.02 0.00", "Se 4.97 -0.96 1.66", "Se 4.97 -0.96 -1.66", "Se -3.33 1.92 1.68", "Se -3.33 1.92 -1.68", "Se 1.70 -0.98 1.70", "Se 1.70 -0.98 -1.70", "W -1.72 2.89 0.00", "Se -0.03 1.86 1.62", "Se -0.03 1.86 -1.62", "W 1.65 2.85 0.00", "Se 3.30 1.89 1.66", "Se 3.30 1.89 -1.66", "Se 1.64 4.74 -1.67", "W -1.64 -2.85 0.00", "Se 0.01 -3.80 1.66", "Se 0.01 -3.80 -1.66", "W 1.67 -2.85 0.00", "Se 3.31 -3.82 1.66", "Se 3.31 -3.82 -1.66", "Se -3.29 -3.79 1.67", "W -3.36 0.04 0.00", "Se -1.63 -0.90 1.62", "Se -1.63 -0.90 -1.62"], "landing_from_below": ["Re 0.13 -0.08 0.00", "W 3.31 -0.02 0.00", "Se 4.97 -0.96 1.66", "Se 4.97 -0.96 -1.66", "Se -3.33 1.92 1.68", "Se -3.33 1.92 -1.68", "Se 1.70 -0.98 1.70", "Se 1.70 -0.98 -1.70", "W -1.72 2.89 0.00", "Se -0.03 1.86 1.62", "Se -0.03 1.86 -1.62", "W 1.65 2.85 0.00", "Se 3.30 1.89 1.66", "Se 3.29 1.89 -1.66", "Se 1.64 4.74 -1.67", "W -1.64 -2.85 0.00", "Se 0.01 -3.80 1.66", "Se 0.01 -3.80 -1.66", "W 1.67 -2.85 0.00", "Se 3.31 -3.82 1.66", "Se 3.31 -3.82 -1.66", "Se -3.29 -3.79 1.67", "W -3.36 0.04 0.00", "Se -1.63 -0.90 1.62", "Se -1.63 -0.90 -1.62"]}, "run_times": ["relaxation with r²SCAN+rVV10 in our DFT code (3 atoms): 8 s on 8 vCPUs (AMD EPYC).", "starting structures, relaxed by the learned potential PET-MAD-S 1.6 (80 atoms): 45 s on 4 vCPUs (AMD EPYC).", "r²SCAN+rVV10 relaxations in our DFT code, with searches for lower electronic states, 26 runs (80 to 81 atoms): 159 to 1,409 s each on 16 vCPUs (AMD EPYC, AMD EPYC 9755, Intel Xeon).", "a search for resting places and paths, by the learned potential PET-MAD-S 1.6 (81 atoms): 288 s on 8 vCPUs (AMD EPYC).", "single points in our DFT code, with searches for lower electronic states, by r²SCAN+rVV10, rev-vdW-DF2, RPBE, 5 runs (1 to 81 atoms): 41 to 1,205 s each on 16 vCPUs (AMD EPYC, Intel Xeon, Intel Xeon 6975P-C).", "HSE06+rVV10 single point in our DFT code, started from r²SCAN+rVV10's, with searches for lower electronic states, 2 runs (81 atoms): 33 to 49 s each on one H100.", "HSE06+rVV10 single point in our DFT code, started from r²SCAN+rVV10's, with searches for lower electronic states, 2 runs (1 to 80 atoms): 19 to 51 s each on one H200.", "r²SCAN+rVV10 relaxation of the solid metal in our DFT code (2 atoms): 11 s on 8 vCPUs (AMD EPYC)."]}